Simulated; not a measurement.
{"formula": "Dy3Pd2Ga9", "space_group": "Immm", "property": "plasma frequency and Fermi velocity", "method": {"name": "r²SCAN", "program": "Our DFT code and BoltzTraP2 26.3.1", "known_error": "In our tests on 28 metals, its plasma frequencies missed the measured ones by 13% in the median and were mostly too high, most of all in the magnets Fe and FeSn, at 1.7 and 2.6 times the measured."}, "notes": ["BoltzTraP2 interpolated the bands from 1031 irreducible k-points. The sums over the Fermi surface are at 300 K, without spin–orbit coupling. The plasma frequency is Drude's, unscreened. All electrons are taken to have one mean free path λ, which isn't calculated. Correlations that make electrons heavier are left out.", "The remaining notes are on the crystal's structure and ground state.", "Dy is calculated as trivalent, with its 4f electrons held in the core, so their moment and levels are left out. Its PAW file is pslibrary's, regenerated with an added f projector that was set by agreement with VASP."], "structure": {"cell": {"a": 4.244, "b": 9.424, "c": 12.482}, "sites": [["Dy", "2a", 0, 0, 0], ["Dy", "4i", 0, 0, 0.3028], ["Pd", "4h", 0, 0.1892, 0.5], ["Ga", "2d", 0.5, 0, 0.5], ["Ga", "8l", 0, 0.2808, 0.138], ["Ga", "8l", 0, 0.3672, 0.3431]], "relaxed_in": "r²SCAN", "starting_structure": "a calculated one from the Materials Project"}, "values": {"plasma_frequency_eV": 2.79, "rms_fermi_velocity_1e5_m_per_s": 5.59, "resistivity_times_mean_free_path_1e-16_ohm_m2": 38.9, "lowest_plasma_frequency_eV": 2.54, "highest_plasma_frequency_eV": 3.09, "resistivity_times_mean_free_path_along_best_axis_1e-16_ohm_m2": 32.2, "resistivity_times_mean_free_path_along_worst_axis_1e-16_ohm_m2": 45.6}, "ground_state": {"method": "r²SCAN", "program": "our DFT code", "energy_above_hull_meV_per_atom": 0, "magnetic_order_without_4f_moments": "none"}, "notes_on_the_results": {"notes": ["The plasma frequency is 3.09 eV along a, 2.71 along c and 2.54 along b, with a root mean square of 2.79. On their own k-mesh, these sums have 0.17 states per eV and atom at the Fermi level.", "The resistivity times λ is 32.2 × 10⁻¹⁶ Ω m² along a, 41.3 along b and 45.6 along c, with a harmonic mean of 38.9."]}, "run_times": {"this_property": ["Our DFT code, r²SCAN single point with band energies, 7 runs (14 atoms, 288 k-points): from 13 s (bands at 54 k-points) to 60 s (bands at 1,031 k-points) on 16 vCPUs (AMD EPYC), summing to 3.3 min.", "BoltzTraP2, band interpolation and Boltzmann transport, 4 runs (14 atoms, 6 bands): from 2 s (54 irreducible k-points) to 8 s (1,031 irreducible k-points) on 4 vCPUs (AMD EPYC), summing to 17 s.", "Together these used 54 vCPU-minutes."]}}